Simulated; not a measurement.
{"formula": "SrAu2(SO4)4", "space_group": "C2/m", "property": "band gap", "method": {"name": "HSE06, without phonons or spin–orbit coupling, but for the values that name the coupling", "program": "dft", "known_error": "In our one test on a compound with trivalent Cu, Ag or Au, the mixed-valent AgO, HSE06's gap was a few tenths of an eV narrower than the measured one, though it often overstates other metals' gaps between d levels."}, "notes": ["If this gap lies between the filled and the empty d levels of Au, excitations within that shell can absorb light far below it.", "HSE06's band edges were sought on its k-mesh, at points where the ground state's bands lie at or near their edges, and where its own levels pointed to a narrower gap. So a place that symmetry doesn't fix is usually taken from those bands, and is only rough.", "The change that spin–orbit coupling makes to the gap is from HSE06 made self-consistent with it.", "Coordinates of k are in the reciprocal axes of the conventional cell."], "structure": {"cell": {"a": 9.389, "b": 9.043, "c": 8.903, "beta": 111.69}, "sites": [["Sr", "2a", 0, 0, 0], ["Au", "2c", 0, 0, 0.5], ["Au", "2d", 0, 0.5, 0.5], ["S", "8j", 0.1609, 0.2493, 0.7351], ["O", "8j", 0.0186, 0.348, 0.6692], ["O", "8j", 0.1375, 0.1608, 0.8582], ["O", "8j", 0.1642, 0.152, 0.595], ["O", "8j", 0.2009, 0.1639, 0.2181]], "relaxed_in": "r²SCAN", "starting_structure": "a guess, made by putting other elements into another crystal's structure, and relaxing or resizing it with learned potentials"}, "values": {"band_gap_eV": 3.6, "gap_type": "indirect, but nearly direct", "valence_top_at": "zone-boundary point k = (0, 0, 0.5)", "conduction_bottom_at": "near k = (0, 0.33, 0.5)", "least_direct_gap_eV": 3.62, "least_direct_gap_at": "zone-boundary point k = (0, 0, 0.5)", "band_gap_with_spin_orbit_eV": 3.68, "least_direct_gap_with_spin_orbit_eV": 3.69}, "ground_state": {"method": "r²SCAN", "program": "dft", "energy_above_hull_meV_per_atom": 0, "band_gap_eV": 2.3, "band_gap_with_spin_orbit_eV": 2.35, "magnetic_order": "none"}, "notes_on_the_results": {"notes": ["At their nearest, the two edges' k-points lie 0.23 Å⁻¹ apart.", "In hindsight, the test on AgO probably shows no error of HSE06's."]}, "run_times": {"this_property": ["HSE06 single point with band energies, 2 runs (23 atoms): 15 s (12 k-points, bands at 2 k-points) and 33 s (45 k-points, bands at 6 k-points) on 16 vCPUs (AMD EPYC).", "HSE06+SOC single point with band energies (23 atoms, 12 k-points, bands at 2 k-points): 52 s on 32 vCPUs (AMD EPYC).", "Together these used 41 vCPU-minutes."]}}